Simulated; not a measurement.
{"title": "C (adatom) + Si (top layer) → C (top layer) + Si (adatom), on Si₀.₇₅Ge₀.₂₅(001)-2×1, strained to the lattice of Si (−1.0%), with its path", "sort": "an adatom's exchange into the top layer", "process": "epitaxy on Si₀.₇₅Ge₀.₂₅ from the vapour, or its doping, pretreatment or contamination", "equation": "C (adatom) + Si (top layer) → C (top layer) + Si (adatom)", "surface": "Si₀.₇₅Ge₀.₂₅(001)-2×1, strained to the lattice of Si (−1.0%): rows of dimers, eight to a cell. It is clean. Before the step it holds one adatom, in the lowest place that was found outside the top layer. The displaced atom ends wherever the lowest path that was found leaves it, which needn't be its own lowest place.", "series": [{"series": "an adatom's exchange into the top layer, as the crystal changes (dopant: C; face: (001)-2×1; cover: none; strain: that of growth on Si)", "what_changes": "the crystal", "here": "Si₀.₇₅Ge₀.₂₅"}, {"series": "an adatom's exchange into the top layer, as the dopant changes (crystal: Si₀.₇₅Ge₀.₂₅; face: (001)-2×1; cover: none; strain: that of growth on Si)", "what_changes": "the dopant", "here": "C"}], "method": {"slab": "The slab has 7 atomic layers, and was built, before its strain, at the weighted mean of the r²SCAN+rVV10 lattice constants of Si and Ge. Its atoms are in one fixed random arrangement, apart from the site's, and other arrangements would give other values. Its lowest two layers are held, as is the underside's ending of H. The top's reconstruction and cover were chosen, and weren't tested against others. For this record DFT relaxed all but the 64 held atoms of the slab's 145 (Ge₂₇Si₈₅CH₃₂), in a periodic cell of 15.37 by 15.37 Å at 90° (2.36 nm²) that is 22.5 Å high.", "dft": "Plane-wave PAW DFT in our DFT code, with a cutoff of 510 eV (around which the plane waves fade out), the single k-point (0.25, 0.25), Gaussian smearing of 0.02 eV and a dipole correction. Structures were converged on r²SCAN+rVV10's own forces, to 0.03 eV/Å unless a doubt says otherwise, by our optimiser, in which a learned potential only chooses the next point. Each energy is then a single point with a search for lower electronic states, magnetic ones included. The values in HSE06-D3(BJ), rev-vdW-DF2 and RPBE are such single points on r²SCAN+rVV10's structures, and not those methods' own minima or saddles. RPBE has no dispersion term, so can put a state that dispersion binds, as it does a large adsorbed molecule, far too high.", "search": "Paths were searched with the potential PET-MAD (PET-MAD-S 1.6, learned from r²SCAN without spin), with D3(BJ) added. It relaxed 32 chains of images to 8 given ends, and found 32 paths, repeats included. 5 of the lowest paths were then tried in DFT. The record gives one that runs downhill from the gas if there is one, and otherwise the lowest, preferring those without side reactions. Each saddle has a negative curvature in DFT, and was followed down on both sides. A lower path, or another reaction altogether, may exist.", "zero_point_terms": "They are harmonic, from the vibrations of 6 atoms at and around the reacting bonds, with all the others held. Each is for r²SCAN+rVV10's own states, and needn't suit a method whose value is between others.", "warnings": "The optimiser's points go through the program's interface for dynamics, which can warn of a trajectory's energy whenever the search jumps to an unrelated structure. A real change of electronic state at a given structure shows against its single point, and is then listed as a doubt."}, "known_errors": ["This sort of step hasn't been checked against measurements. Where 17 of our saddles' energies from the gas were set against experiments, mostly for small molecules on silicon and metals, r²SCAN+rVV10 was off by 0.38 eV on average (70% of their mean size), and too low in 16. On the same structures the error was 0.30 eV (55%) in rev-vdW-DF2, 0.28 eV (51%) in RPBE.", "In 94 random steps of this kind, a second search with two to four times the tries found a path more than 0.1 eV lower, or one with no barrier, in 6, where barriers averaged 1.0 eV. Six slower ones hadn't ended, and neither search can find a mechanism that wasn't among its routes.", "On our structures, mostly of non-metals, VASP's single points repeated 133 of r²SCAN+rVV10's barriers to 0.008 eV on average (1% of their mean size), and 159 reaction energies to 0.012 eV (1%). A finer k-mesh moved such values by under 0.01 eV on average (under 1%), and by 0.17 eV at most.", "Energies are electronic ones, extrapolated to no smearing, with no zero-point, thermal or entropy terms and no spin–orbit coupling. They hold for this slab and coverage, and the slab's size wasn't varied for this case."], "reacting_bonds": {"site_and_mechanism": "the C adatom takes a top Si atom's place, and pushes it out onto the surface"}, "outcome": "One saddle was found on the path.", "values": [{"quantity": "barrier", "definition": "The energy of the saddle less that of the surface before the step.", "eV": {"r²SCAN+rVV10": 1.05, "HSE06-D3(BJ)": 0.97, "rev-vdW-DF2": 0.91, "RPBE": 0.92}, "agreement": "The slab's 3 methods with dispersion span 0.14 eV, or 13% of r²SCAN+rVV10's value.", "zero_point_term_to_add_eV": {"r²SCAN+rVV10": -0.03}}, {"quantity": "reverse barrier", "definition": "The energy of the saddle less that of the path's end.", "eV": {"r²SCAN+rVV10": 1.18, "HSE06-D3(BJ)": 1.26, "rev-vdW-DF2": 1.18, "RPBE": 1.15}, "agreement": "The slab's 3 methods with dispersion span 0.08 eV, or 7% of r²SCAN+rVV10's value.", "zero_point_term_to_add_eV": {"r²SCAN+rVV10": -0.01}}, {"quantity": "reaction energy", "definition": "The energy of the path's end less that of the surface before the step. It's negative where the step releases energy. The product is the minimum in which this path ends, and may not be the lowest.", "eV": {"r²SCAN+rVV10": -0.12, "HSE06-D3(BJ)": -0.29, "rev-vdW-DF2": -0.27, "RPBE": -0.23}, "agreement": "The slab's 3 methods with dispersion agree on the sign, and span 0.17 eV, or 142% of r²SCAN+rVV10's value. RPBE, without dispersion, has the same sign as r²SCAN+rVV10.", "zero_point_term_to_add_eV": {"r²SCAN+rVV10": -0.02}}], "rate_constants": {"about": "log₁₀ of rates in s⁻¹ over one saddle at one site, by harmonic transition-state theory. Each takes its method's energies, and r²SCAN+rVV10's quantum vibrations of the atoms that the zero-point terms cover, with those under 50 cm⁻¹ raised to that. The spread is that of the methods with dispersion. It isn't the whole error, since tunnelling, other paths, anharmonic motion and the other atoms' entropy are left out. None is given where a barrier is too low for the theory, or from a molecule that the method binds by under 3kT. They haven't been checked against measurements, and aren't rates of growth or etching.", "tables": [{"of": "From the surface before the step over the saddle.", "rates": [{"celsius": 400, "log10_per_second": {"r²SCAN+rVV10": 5.3, "HSE06-D3(BJ)": 5.9, "rev-vdW-DF2": 6.3, "RPBE": 6.3}, "spread_in_decades": 1.0}, {"celsius": 600, "log10_per_second": {"r²SCAN+rVV10": 7.1, "HSE06-D3(BJ)": 7.6, "rev-vdW-DF2": 7.9, "RPBE": 7.8}, "spread_in_decades": 0.8}, {"celsius": 800, "log10_per_second": {"r²SCAN+rVV10": 8.2, "HSE06-D3(BJ)": 8.6, "rev-vdW-DF2": 8.8, "RPBE": 8.8}, "spread_in_decades": 0.6}, {"celsius": 1000, "log10_per_second": {"r²SCAN+rVV10": 9.0, "HSE06-D3(BJ)": 9.3, "rev-vdW-DF2": 9.5, "RPBE": 9.5}, "spread_in_decades": 0.5}]}, {"of": "Backwards from the path's end over the saddle.", "rates": [{"celsius": 400, "log10_per_second": {"r²SCAN+rVV10": 3.8, "HSE06-D3(BJ)": 3.2, "rev-vdW-DF2": 3.8, "RPBE": 4.0}, "spread_in_decades": 0.6}, {"celsius": 600, "log10_per_second": {"r²SCAN+rVV10": 5.9, "HSE06-D3(BJ)": 5.4, "rev-vdW-DF2": 5.8, "RPBE": 6.0}, "spread_in_decades": 0.5}, {"celsius": 800, "log10_per_second": {"r²SCAN+rVV10": 7.1, "HSE06-D3(BJ)": 6.7, "rev-vdW-DF2": 7.1, "RPBE": 7.2}, "spread_in_decades": 0.4}, {"celsius": 1000, "log10_per_second": {"r²SCAN+rVV10": 8.0, "HSE06-D3(BJ)": 7.7, "rev-vdW-DF2": 8.0, "RPBE": 8.1}, "spread_in_decades": 0.3}]}]}, "notes": ["HSE06-D3(BJ)'s values are less sure, since the program warned of the surface before the step, the saddle and the path's end (dispersion reference change)."], "states": {"about": "All of these are r²SCAN+rVV10's, unless a key names another method. An atom's number is its place in the cell, and a bonded neighbour is any atom within about 1.3 times the sum of the covalent radii, which at a saddle can be a mere contact. Energies count from the surface before the step, with any arriving gas far away. An imaginary wavenumber is from DFT's curvature along a direction that the optimiser's model gave, so its size is a lower limit. Bader's charges are left out where their basins were doubtful, and on a slab with covalent bonds between like atoms, where their signs can mislead. Löwdin's are on another scale, and are too positive by the electrons that their orbitals miss, as their mean shows. A slab's gap and edges are those of the whole thin slab at its k-points, surface states and underside included, so they aren't the material's own. Those points omit Γ, so they can overstate even the slab's gap, and serve only to compare states. The dipole is the whole cell's, and is positive where its positive end is on top.", "in_order": [{"state": "the surface before the step", "is": "a minimum", "energy_eV": 0.0, "bonded_neighbours_Å": {"C145": "Si8 1.80, Si4 1.80, Si20 1.85", "Si8": "C145 1.80, Si24 2.47, Si20 2.49, Ge7 2.49"}, "loewdin_charges_e": {"C145": -0.82, "Si8": 0.47, "mean of all atoms": 0.04}, "gap_eV": {"r²SCAN+rVV10": 0.57, "HSE06-D3(BJ)": 0.92}, "band_edges_from_the_vacuum_eV": {"r²SCAN+rVV10": {"highest_filled": -5.22, "lowest_empty": -4.65}, "HSE06-D3(BJ)": {"highest_filled": -5.36, "lowest_empty": -4.44}}, "dipole_e_Å": -0.25}, {"state": "the path's start", "is": "a minimum", "energy_eV": 0.0}, {"state": "the saddle", "is": "a saddle", "energy_eV": 1.05, "imaginary_wavenumber_per_cm": 112, "bonded_neighbours_Å": {"C145": "Si8 1.74, Si20 1.80", "Si8": "C145 1.74, Si24 2.41, Ge7 2.43"}, "loewdin_charges_e": {"C145": -0.62, "Si8": 0.52, "mean of all atoms": 0.04}, "gap_eV": {"r²SCAN+rVV10": 0.71, "HSE06-D3(BJ)": 1.08}, "dipole_e_Å": -0.31, "other_bonds_since_the_reactants": "Si4–C145 parted"}, {"state": "the path's end", "is": "a minimum", "energy_eV": -0.12, "bonded_neighbours_Å": {"C145": "Si8 1.79, Si20 1.89, Si24 1.91", "Si8": "C145 1.79, Ge7 2.57"}, "loewdin_charges_e": {"C145": -0.78, "Si8": 0.46, "mean of all atoms": 0.04}, "gap_eV": {"r²SCAN+rVV10": 0.47, "HSE06-D3(BJ)": 0.84}, "dipole_e_Å": -0.21, "other_bonds_since_the_reactants": "Si24–C145 formed, and Si4–C145 and Si8–Si20 parted"}]}, "structures": {"about": "Positions in Å of the reacting groups and the atoms that hold them, with the vacuum along +z. The slab is periodic in its plane, so two bonded atoms may be printed a cell apart. The minima and saddles are r²SCAN+rVV10's.", "the path's start": "Si4 10.67 0.27 15.28; Ge7 8.14 3.90 15.74; Si8 10.55 3.58 15.23; Si20 11.48 1.93 13.61; Si24 11.41 5.58 14.07; C145 11.30 1.96 15.45", "the saddle": "Si4 10.93 0.11 15.46; Ge7 7.94 3.99 15.76; Si8 10.31 4.03 15.25; Si20 11.52 1.77 13.78; Si24 11.32 5.84 14.01; C145 11.58 2.84 15.22", "the path's end": "Si4 10.94 0.18 15.34; Ge7 8.46 3.90 15.52; Si8 10.82 4.59 16.29; Si20 11.35 2.12 13.92; Si24 11.36 5.52 13.83; C145 11.12 3.83 14.70"}, "run_times": ["relaxations with the learned potential PET-MAD and D3(BJ), 5 runs (145 atoms): 69 to 478 s each on 8 vCPUs (AMD EPYC, Intel Xeon).", "r²SCAN+rVV10 relaxation in our DFT code, with the learned potential PET-MAD choosing the steps, 10 runs (145 atoms): 63 to 187 s each on 16 vCPUs (AMD EPYC).", "r²SCAN+rVV10 single point in our DFT code, with a search for lower electronic states, 13 runs (145 atoms): 137 to 270 s each on 16 vCPUs (AMD EPYC, Intel Xeon).", "search for the step's paths with the learned potential PET-MAD and D3(BJ) (145 atoms): 2,328 s on 16 vCPUs (Intel Xeon).", "r²SCAN+rVV10 search for saddles and their ends in our DFT code, with the learned potential PET-MAD choosing the steps (145 atoms): 2,446 s on 16 vCPUs (AMD EPYC).", "rev-vdW-DF2 single point in our DFT code, with a search for lower electronic states (145 atoms): 101 s on 16 vCPUs (AMD EPYC).", "RPBE single point in our DFT code, with a search for lower electronic states (145 atoms): 130 s on 16 vCPUs (Intel Xeon).", "HSE06-D3(BJ) single point in our DFT code, with a search for lower electronic states (145 atoms): 24 s on one H200.", "rev-vdW-DF2 single points on 2 structures in our DFT code, with a search for lower electronic states (145 atoms): 149 s on 16 vCPUs (AMD EPYC).", "RPBE single points on 2 structures in our DFT code, with a search for lower electronic states (145 atoms): 140 s on 16 vCPUs (AMD EPYC).", "HSE06-D3(BJ) single points on 2 structures in our DFT code, with a search for lower electronic states (145 atoms): 43 s on one H200.", "r²SCAN+rVV10 force constants by finite differences in our DFT code, 3 runs (145 atoms): 412 to 509 s each on 16 vCPUs (AMD EPYC)."]}